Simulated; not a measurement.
{"material": "amorphous Al₅₁Hf₂₆Y₂₃ oxide", "family": "amorphous high-κ oxides", "design": {"base": "Al", "second": "Y", "second_percent": 23, "third": "Hf", "third_percent": 26, "fourth": null, "fourth_percent": 0, "nitrogen": 0}, "nominal_atomic_percent": {"Al": 19.39, "Hf": 9.89, "O": 61.98, "Y": 8.75}, "method": "The learned potential PET-MAD-S 1.6 cooled 6 melts of about 100 atoms (starting temperature 4100 to 4400 K) at 91 to 97 K/ps, with its pressure corrected to DFT's, to 45% of their starting temperature, and then to 300 K in a few ps. r²SCAN+rVV10 then relaxed each glass's atoms and volume at 0 K. Springs kept the hot anions from pairing. So fast a quench leaves more disorder than a real glass has, and the composition may really crystallise or unmix. VASP then calculated the cells in r²SCAN+rVV10 at one k-point, without spin. A cell counts as relaxed if no force is over 0.15 eV/Å. A learned potential proposes how the ions follow a strain or a field, and directions in which it slides are pinned. That can leave one cell's modulus a fifth too high. The moduli are Voigt's averages, an upper bound. Neighbours are counted within 1.32 times the cation's usual distance to its three nearest anions, and their means are over the cations. The mean bond length averages each kind of bond's median. The formation energy is from the elements' crystals and molecules, whose runs had their own cutoff and k-meshes, with no correction. The electrons' responses are plain r²SCAN's. The spectrum is of independent electrons on a finer mesh, with the empty bands raised by HSE06's shift. Tauc's line is fitted where α is 30,000 to 200,000 per cm, and no gap is given where it ends well below the cells' lowest transitions. The index is at 633 nm, from ε∞ in a finite field, with that spectrum's dispersion.", "check_against_measurements": {"summary": "Against measurements on dense films and bulk glasses of oxides and oxynitrides, this method's mean error, and its root-mean-square error in a change, were: density 1% low and 5% (45 cases); Young's modulus 18% low and 21% (29 cases); index 1% high and 3% (34 cases); dielectric constant κ 3% low and 37% (76 cases); Tauc gap 13% low and 23% (31 cases, and 1 with no value). Over amorphous materials of all sorts, they were 1% high and 2% for 50 bond lengths, and 1% high and 13% for 53 coordination numbers. No formation energy or thermal conductivity was compared.", "properties": {"density": {"bar": "met", "least_change_taken_as_resolved": "12%"}, "Young's modulus": {"bar": "missed, with an error in a change of 21% (23% among films), against a bar of 11% and 64% for predicting no change", "least_change_taken_as_resolved": "26%"}, "refractive index": {"bar": "missed, with an error in a change of 4.1% among films, against a bar of 3.5% and 19% for predicting no change", "least_change_taken_as_resolved": "7%"}, "dielectric constant κ": {"bar": "missed, with an error in a change of 37% (45% among films), against a bar of 15% and 90% for predicting no change", "least_change_taken_as_resolved": "57%"}, "Tauc gap": {"bar": "missed, with an error in a change of 23%, against a bar of 9% and 39% for predicting no change", "least_change_taken_as_resolved": "26%"}, "mean bond length": {"bar": "missed, with an error in a change of 2.7% among films, against a bar of 2% and 22% for predicting no change", "least_change_taken_as_resolved": "4%"}, "mean coordination number": {"bar": "missed, with an error in a change of 13% (15% among films), against a bar of 10% and 69% for predicting no change", "least_change_taken_as_resolved": "17%"}}}, "density_g_per_cm3": {"mean": 5.511, "standard_error": 0.062, "cells": 6}, "youngs_modulus_gpa": {"mean": 127.243, "standard_error": 5.55, "cells": 6}, "refractive_index": {"mean": 1.872, "standard_error": 0.005, "cells": 4}, "static_dielectric_constant": {"mean": 13.798, "standard_error": 0.13, "cells": 4}, "tauc_gap_ev": {"mean": 5.752, "standard_error": 0.079, "cells": 4}, "mean_coordination": {"mean": 5.432, "standard_error": 0.067, "cells": 6}, "mean_bond_length_angstrom": {"mean": 2.03, "standard_error": 0.009, "cells": 6}, "formation_energy_ev_per_atom": {"mean": -3.499, "standard_error": 0.009, "cells": 6}, "reuss_lower_bound_on_youngs_modulus_gpa": 114.092, "neighbours": {"Al": {"O": {"number": 4.543, "median_distance_angstrom": 1.801}}, "Hf": {"O": {"number": 6.085, "median_distance_angstrom": 2.094}}, "O": {"Al": {"number": 1.424, "median_distance_angstrom": 1.801}, "Hf": {"number": 0.97, "median_distance_angstrom": 2.094}, "Y": {"number": 0.938, "median_distance_angstrom": 2.31}}, "Y": {"O": {"number": 6.673, "median_distance_angstrom": 2.31}}}, "spectrum": {"note": "Near and below the gap it includes the defect states that so fast a quench leaves.", "photon_energy_ev": [4.8, 5.3, 5.8, 6.3, 6.8, 7.3, 7.8, 8.3, 8.8], "epsilon_2": [0.0, 0.001, 0.038, 0.248, 0.783, 1.669, 2.592, 3.299, 3.766]}, "notes_on_the_results": {"remarks": ["HSE06's highest filled and lowest empty levels at Γ, which may be a defect's, lie 5.57, 5.69, 5.18, 5.06 eV apart in the cells. It puts the six levels on each side of the gap 1.13 eV further apart, on average, than r²SCAN does.", "Tauc's line is fitted to the cells' mean r²SCAN spectrum of independent electrons, raised by that much, where α is 30,000 to 200,000 cm⁻¹. α first reaches 10,000 cm⁻¹ at 5.95 eV and 100,000 cm⁻¹ at 6.75 eV.", "The cells' own indices are 1.888, 1.869, 1.864, 1.867, and those cells' mean density is 5.593 g/cm³."]}, "run_times": ["melt and quench on the learned potential PET-MAD-S 1.6 (with VASP's single points, to correct its pressure), 6 runs (97 to 100 atoms): 6,262 to 12,706 s each on 4 vCPUs (AMD EPYC).", "r²SCAN+rVV10 relaxation in VASP, 6 runs (97 to 100 atoms): 306 to 577 s each on 16 vCPUs (AMD EPYC, Intel Xeon).", "r²SCAN response to a field in VASP, 4 runs (100 atoms): 783 to 2,459 s each on 16 vCPUs (AMD EPYC, Intel Xeon).", "r²SCAN+rVV10 force constants in VASP, 4 runs (100 atoms): 438 to 659 s each on 16 vCPUs (AMD EPYC, Intel Xeon).", "r²SCAN+rVV10 elastic constants in VASP, 6 runs (97 to 100 atoms): 642 to 1,635 s each on 16 vCPUs (AMD EPYC, Intel Xeon).", "HSE06 levels in VASP, 4 runs (100 atoms): 145 to 380 s each on 16 vCPUs (AMD EPYC, Intel Xeon).", "r²SCAN optical spectrum in VASP, 4 runs (100 atoms): 532 to 862 s each on 16 vCPUs (AMD EPYC, Intel Xeon)."]}